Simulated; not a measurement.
{"subject": "Diffusion of one Sn adatom on bare RuAl(110)", "series": ["Adatoms on bare RuAl(110), in which the adatom changes", "Sn adatoms on bare faces of compounds and semiconductors, in which the substrate changes"], "substrate": "The cell has Al₃₂Ru₃₂ and one adatom, in 11.91 × 10.31 Å at 125°, and is 21.8 Å high. The slab was cut from the bulk crystal, with 4 atomic layers. The lowest 2 are held at the bulk's places. Its lattice constants are r²SCAN+rVV10's. In r²SCAN+rVV10 this slab is slightly lower with weak magnetic moments, which may be an artefact of the functional. The clean slab was relaxed in each semilocal method, also from one random shake, which found nothing lower by over 0.02 eV.", "method": {"rev-vdW-DF2": "Plane-wave PAW in the DFT code, with a cutoff of 420 eV (the middle of a smooth one), 3 × 3 k-points centred on Γ, Gaussian smearing of 0.15 eV extrapolated to zero, and a dipole correction. Sites and saddles were run without spin, unless a test of each found a lower magnetic state. Each site and saddle is converged to 0.03 eV/Å on DFT's own forces, and each saddle's DFT curvature along its path is negative or nearly zero, unless a doubt says otherwise. Forces had an SCF tolerance of 1e-6 eV an atom, which is looser than the default. Each energy had the default, and the program's search for lower electronic states. In a magnetic slab that search keeps the order of the slab's moments.", "r²SCAN+rVV10": "Converged in the same way in the same cell, with a cutoff of 450 eV. Its points began at rev-vdW-DF2's, and it had no search of its own for other sites or paths.", "RPBE": "Converged in the same way in the same cell, with a cutoff of 420 eV. Its points began at rev-vdW-DF2's, and it had no search of its own for other sites or paths.", "search": "The learned potential PET-MAD-S v1.6.0 and then PET-OMat-S v1.0.0, corrected to this case's 20 rev-vdW-DF2 points, proposed the structures. From 9 unlike places it found 2 sites and traced 2 paths between sites. Exchange with the surface's atoms isn't covered. Every energy here is DFT's, but which sites a saddle joins, and the stability of each point in other directions, rest on that corrected potential.", "left_out": "The energies have no zero-point or thermal part, and no spin–orbit coupling. The cell is neutral, and the surface has no defects but those named."}, "known_errors": ["Against 87 measured barriers on flat faces, mostly of metals, r²SCAN+rVV10's median error is 26% (0.08 eV), more often too high than too low, which misses our mark of 20%. Between cases that share an adatom or a substrate and differ by over 0.1 eV, it has the right order in 169 of 186 pairs, with a mean error of 47% of the mean difference. The measurements have errors too, and those of different laboratories sometimes differ severalfold. Only 9 of them aren't on metals (Ge(001), Si(001), TiO2(110), graphene), and there the median error is 31% (0.09 eV), or 26% in PBEsol.", "Against 26 measured adsorption energies of metal atoms, nearly all on metals, r²SCAN+rVV10's median error is 26% (0.53 eV; always guessing the measured median gives 15%), and it binds too strongly in 21. That misses our mark of 10%.", "A harder search from other starts, begun on another potential, was made for 19 random cases of this sort (4 slower ones, on the less symmetric faces above all, had not ended, and may do worse). It changed 1 of 18 barriers by over 0.03 eV (+0.12 eV), and 3 more had a value in only one of the searches. Rearranged structures are only met by chance, and it met one over 0.1 eV below the usual search's lowest in 4 of those cases. In one its lowest site was 0.1 eV (3%) lower.", "Thicker or wider slabs of this sort weren't tried with an adatom."], "meanings": "An adsorption energy is from the clean slab and the free atom, and is negative where the atom binds. A barrier for hopping is the highest saddle on the lowest route that was found from the adatom's lowest site to a copy of it, less that site's energy. A structure counts as rearranged, and not as a site, if an atom of the slab has left its place, or if the adatom lies over 2 Å below where it would touch the slab from above (by covalent radii).", "doubts": ["Some of these results are doubtful; see the notes after them."], "energies_eV": {"barrier for hopping, in the easiest direction": {"rev-vdW-DF2": 0.7, "r²SCAN+rVV10": 0.784, "RPBE": 0.636}, "adsorption energy": {"rev-vdW-DF2": -4.464, "r²SCAN+rVV10": -4.647, "RPBE": -3.813}}, "agreement_between_methods": ["The barrier for hopping spans 0.148 eV among these 3 methods, or 21% of their mean size.", "The adsorption energy spans 0.834 eV among these 3 methods, or 19% of their mean size.", "They agree on the sign of each energy that more than one of them gives."], "rates_per_second": {"about": "At 25, 100, 250 and 400 °C, for crossing one copy of that saddle from the site that its barrier counts from, by transition-state theory with no tunnelling or recrossing. Every method takes rev-vdW-DF2's prefactors, which treat the adatom alone, on a held slab, as a quantum harmonic oscillator. The prefactors haven't been checked against measurements, and an error of 0.1 eV in a barrier changes a rate 49-fold at 25 °C and 5.6-fold at 400 °C.", "hopping, in the easiest direction": {"prefactor": "4.1e12, 4.1e12, 4.1e12, 4.1e12 (from vibrations of 1.8, 2.7 and 4.5 THz at the site, and 1.2 and 4.5 THz across the saddle)", "rev-vdW-DF2": "6.1e0, 1.4e3, 7.4e5, 2.4e7", "r²SCAN+rVV10": "2.3e-1, 1.1e2, 1.1e5, 5.5e6", "RPBE": "7.3e1, 1.1e4, 3.1e6, 7.1e7", "fastest_over_slowest": "3.2e2, 1.0e2, 27, 13"}}, "routes_in_rev-vdW-DF2": {"barrier for hopping, in the easiest direction": "Routes of this height span the whole plane. On the corrected potential one of them has 2 moves, of 2.6 and 2.6 Å, and advances by (0.0, 4.2) Å."}, "sites_and_saddles_in_rev-vdW-DF2": {"lowest site": {"nearest_neighbours_A": "2 Ru at 2.62", "height_over_the_clean_slab's_outermost_atom_A": 2.12, "most_displaced_atom_of_the_slab": "Ru, by 0.10 Å", "adatom's_Bader_charge_e": 0.28, "adatom's_Hirshfeld_moment_muB": 0.0, "change_in_the_work_function_eV": -0.2, "atoms_around_the_adatom_A": "Sn 0.00 0.00 0.00; Ru 1.57 0.00 -2.10; Ru -1.57 0.00 -2.10; Al 0.00 2.10 -2.17; Al 0.00 -2.10 -2.17; Al 0.00 0.00 -4.21; Al 2.99 2.14 -2.11; Al -2.99 2.14 -2.11; Al 2.99 -2.14 -2.11; Al -2.99 -2.14 -2.11"}, "saddle of the hop": {"energy_over_the_lowest_site_eV": 0.7, "nearest_neighbours_A": "1 Ru at 2.58", "height_over_the_clean_slab's_outermost_atom_A": 2.3, "most_displaced_atom_of_the_slab": "Al, by 0.10 Å", "adatom's_Bader_charge_e": 0.25, "adatom's_Hirshfeld_moment_muB": 0.0, "change_in_the_work_function_eV": -0.17, "adatom's_rough_share_of_the_motion_along_the_path": 0.94, "atoms_around_the_adatom_A": "Sn 0.00 0.00 0.00; Ru -0.27 -1.17 -2.28; Al 1.31 0.95 -2.37; Al -1.77 0.95 -2.31; Ru 2.77 -1.18 -2.31; Ru -0.23 3.02 -2.31; Ru -3.21 -1.20 -2.33; Al 1.25 -3.25 -2.29"}, "other site 1": {"energy_over_the_lowest_site_eV": 0.584, "nearest_neighbours_A": "2 Al at 2.75, 2 Ru at 2.84", "height_over_the_clean_slab's_outermost_atom_A": 2.1, "most_displaced_atom_of_the_slab": "Al, by 0.18 Å", "adatom's_Bader_charge_e": 0.1, "adatom's_Hirshfeld_moment_muB": 0.0, "change_in_the_work_function_eV": -0.04, "atoms_around_the_adatom_A": "Sn 0.00 0.00 0.00; Al 1.62 0.00 -2.22; Al -1.62 0.00 -2.22; Ru 0.00 2.01 -2.01; Ru 0.00 -2.01 -2.01; Ru 0.00 0.00 -4.24; Ru 3.02 2.14 -2.14; Ru 3.02 -2.14 -2.14; Ru -3.02 2.14 -2.14; Ru -3.02 -2.14 -2.14"}}, "clean_surface": {"work_function_eV": {"rev-vdW-DF2": 4.91, "r²SCAN+rVV10": 4.83, "RPBE": 4.59}, "top_layer's_d_band_centre_from_the_Fermi_level_eV": {"rev-vdW-DF2": {"Ru": -0.86}}, "largest_Hirshfeld_moment_of_an_atom_muB": {"rev-vdW-DF2": 0.0, "r²SCAN+rVV10": 0.32, "RPBE": 0.0}}, "free_atom": {"moment_muB": {"rev-vdW-DF2": 2.0, "r²SCAN+rVV10": 2.0, "RPBE": 2.0}, "has_fractional_occupations_in": ["rev-vdW-DF2"]}, "notes_on_the_results": {"doubts": ["For the saddle of the hop, the program warned in r²SCAN+rVV10 that a lower magnetic order may exist.", "The clean slab is magnetic in r²SCAN+rVV10 (up to 0.32 μB on an atom), but not in rev-vdW-DF2 and RPBE. That magnetism may be an error of the functional, which its values then carry."]}, "run_times": ["r²SCAN+rVV10 relaxation of a clean slab (64 atoms): 1,254 s on 16 vCPUs (AMD EPYC).", "rev-vdW-DF2 relaxation of a clean slab, 2 runs (64 atoms): 90 to 283 s each on 16 vCPUs (AMD EPYC).", "search for sites and paths on the learned potential PET-MAD-S v1.6.0 (65 atoms): 69 s on 8 vCPUs (AMD EPYC).", "rev-vdW-DF2 single points that steer the search in the DFT code, 3 runs (65 atoms): 9 to 18 s each on one H100.", "search for sites and paths on the learned potential PET-OMat-S v1.0.0, corrected to the DFT points so far, 3 runs (65 atoms): 76 to 221 s each on 8 vCPUs (AMD EPYC).", "rev-vdW-DF2 points that settle a minimum, and its search for lower states, in the DFT code, 2 runs (65 atoms): 30 to 31 s each on one H100.", "rev-vdW-DF2 points that settle a saddle, and its search for lower states, in the DFT code, 2 runs (65 atoms): 36 to 37 s each on one H100.", "rev-vdW-DF2 single point of a clean slab, with the search for lower states, in the DFT code (64 atoms): 183 s on 16 vCPUs (AMD EPYC).", "rev-vdW-DF2 states of a free atom in the DFT code (1 atoms): 54 s on 8 vCPUs (AMD EPYC).", "rev-vdW-DF2 single points for the adatom's vibrations in the DFT code, 2 runs (65 atoms): 20 to 22 s each on one H100.", "r²SCAN+rVV10 single point of a clean slab, with the search for lower states, in the DFT code (64 atoms): 363 s on 16 vCPUs (AMD EPYC).", "r²SCAN+rVV10 states of a free atom in the DFT code (1 atoms): 148 s on 8 vCPUs (AMD EPYC).", "r²SCAN+rVV10 points that settle a minimum, and its search for lower states, in the DFT code (65 atoms): 54 s on one H100.", "r²SCAN+rVV10 points that settle a saddle, and its search for lower states, in the DFT code (65 atoms): 41 s on one H100.", "RPBE relaxation of a clean slab, 2 runs (64 atoms): 79 to 199 s each on 16 vCPUs (AMD EPYC).", "RPBE single point of a clean slab, with the search for lower states, in the DFT code (64 atoms): 186 s on 16 vCPUs (AMD EPYC).", "RPBE states of a free atom in the DFT code (1 atoms): 39 s on 8 vCPUs (AMD EPYC).", "RPBE points that settle a minimum, and its search for lower states, in the DFT code (65 atoms): 24 s on one H100.", "RPBE points that settle a saddle, and its search for lower states, in the DFT code (65 atoms): 24 s on one H100."]}